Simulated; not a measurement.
{"formula": "W2MoTe6", "space_group": "P3m1", "property": "refractive index and optical absorption", "method": {"name": "r²SCAN+rVV10 by independent particles, moved to HSE06's gap, without excitons, local fields, phonons or spin–orbit coupling", "program": "dft", "known_error": "In our tests on 54 crystals with direct gaps over 1.2 eV, it missed the refractive index measured below the gap by 3% on average, while Abbe numbers were about a quarter too high, and absorption near the edge was often only half the measured."}, "notes": ["Local fields would lower the index and the absorption most for light polarised perpendicular to its layers. In our tests on four layered semiconductors, that index less the one within the layers was 0.2 to 0.6 too high, so a large birefringence may be half the real one, and a small one many times too small or of the wrong sign. If p, d or f levels of W and Te form a band edge, spin–orbit coupling mixes them, which can brighten a weak or forbidden transition, though not one that parity forbids, and can shrink the spread between polarisations.", "The onsets share the error of HSE06's gap. In our tests on 150 semiconductors to which it gave 1 to 4 eV, HSE06 missed the measured gap by 0.3 eV on average, and was up to about 1 eV too narrow in ionic ones.", "The remaining notes are on the crystal's structure and ground state.", "Without spin–orbit coupling, a narrow gap in r²SCAN+rVV10 of a compound of Sb, Te, Hg or Tl can be too wide as well as too narrow.", "With spin–orbit coupling a gap in r²SCAN+rVV10 is usually too narrow, so it needn't be nearer the real one than the gap without."], "caution": "Some of these results are doubtful; see the notes after them.", "structure": {"cell": {"a": 3.538, "c": 22.046}, "sites": [["W", "1a", 0, 0, 0], ["W", "1b", "1/3", "2/3", 0.3224], ["Mo", "1a", 0, 0, 0.6445], ["Te", "1a", 0, 0, 0.2408], ["Te", "1a", 0, 0, 0.404], ["Te", "1b", "1/3", "2/3", 0.0816], ["Te", "1b", "1/3", "2/3", 0.563], ["Te", "1b", "1/3", "2/3", 0.7259], ["Te", "1b", "1/3", "2/3", 0.9184]], "relaxed_in": "r²SCAN+rVV10", "starting_structure": "a calculated one from the Alexandria database"}, "values": {"refractive_index_at_long_wavelengths": 3.72, "electronic_permittivity": 13.9, "refractive_index_at_589_nm": 4.6, "refractive_index_at_589_nm_by_polarisation": {"across c": 5.04, "along c": 3.69}, "birefringence_at_long_wavelengths": 0.808, "birefringence_at_589_nm": 1.356, "abbe_number": null, "onset_of_direct_absorption_at_1_per_μm_eV": 1.41, "onset_above_band_gap_eV": 0.16, "onset_of_direct_absorption_at_10_per_μm_eV": 1.58, "direct_absorption_at_589_nm_per_μm": 26, "efficiency_of_an_ideal_solar_cell_0.5_μm_thick_by_direct_absorption_percent": 29.2}, "ground_state": {"method": "r²SCAN+rVV10", "program": "dft", "energy_above_hull_meV_per_atom": 32, "magnetic_order": "none"}, "notes_on_the_results": {"notes": ["Every transition is moved up by 0.30 eV, which makes the least direct gap 1.26 eV, as in HSE06. That is also its band gap, to within 0.02 eV.", "The transition across r²SCAN+rVV10's least direct gap, at H, is weak: its Kane energy 2|p|²/m is 0.08 eV, as a mean over polarisations (0.12 across c and 0.00 along c). The first transition at that point whose mean Kane energy is 1 eV or more lies 0.16 eV higher.", "Some polarisation reaches 1 per μm at 1.40 eV, and at 1.90 eV all of them do, a spread of 0.50 eV. By axis, it is first reached at 1.40 eV across c and 1.90 eV along c.", "Up to 8 eV, the mean ε₂, smoothed by 0.1 eV, has peaks of 15 at 3.4 eV and 17 at 4.5 eV.", "Light of 589 nm lies above the direct gap, so the index there is the real part of a complex one, which we haven't tested and which can change fast with the wavelength. The mean index doesn't rise from 656 nm to 486, where it is 4.46 and 4.20, so it has no Abbe number.", "Sunlight (AM1.5G) offers 37.6 mA/cm² above the band gap of 1.25 eV, of which a film 500 nm thick on a mirror, with no reflection at its front, absorbs 33.3. With only the radiative loss of a perfect absorber with that gap, a film's efficiency would be 29.2%.", "Spin–orbit coupling, which is left out, narrows the least direct gap by 0.34 eV, and may move the onsets by as much. A solar cell's efficiency could be far from this one."]}, "run_times": {"this_property": ["HSE06 single point with band energies (9 atoms, 144 k-points, bands at 5 k-points): 70 s on 16 vCPUs (AMD EPYC).", "HSE06 single point (9 atoms, 144 k-points): 32 s on 16 vCPUs (AMD EPYC).", "r²SCAN+rVV10 single point with independent-particle optics, 2 runs (9 atoms, 200 k-points): 46 s (1 k-point for the optics, 30 empty bands) and 19 min (59 empty bands, k·p interpolation between the k-points) on 4 vCPUs (AMD EPYC).", "Together these used 1.8 vCPU-hours."]}}